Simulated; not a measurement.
{"formula": "BaIrAgGa2", "space_group": "P4/mmm", "property": "Bader charges", "method": {"name": "r²SCAN, with Bader's analysis of the density", "program": "our DFT code", "known_error": "In our tests on over 100 crystals, our DFT code's and VASP's mean charges of an element differed by 0.01 e in the median, and by about 0.3 e at most, in perchlorates, where our DFT code's match a calculation with all the electrons."}, "notes": ["A Bader charge is not an oxidation state: in a salt it's usually smaller, and in an alloy it also counts how the atoms share the space.", "Our own script averages the atoms' charges, and gives any maximum of the density on a bond between two like atoms of a non-metal or metalloid to those atoms.", "Electrons between the atoms, as in an electride, count as an atom's unless the density has a maximum there.", "The values leave out spin–orbit coupling."], "structure": {"cell": {"a": 4.754, "c": 5.378}, "sites": [["Ba", "1a", 0, 0, 0], ["Ir", "1d", 0.5, 0.5, 0.5], ["Ag", "1c", 0.5, 0.5, 0], ["Ga", "2e", 0, 0.5, 0.5]], "relaxed_in": "r²SCAN", "starting_structure": "a calculated one from the Alexandria database"}, "values": {"mean_charges_e": {"Ba": 1.31, "Ir": -1.32, "Ag": -0.35, "Ga": 0.18}, "mean_basin_volumes_Å3": {"Ba": 27.9, "Ir": 25.5, "Ag": 25.5, "Ga": 21.4}}, "ground_state": {"method": "r²SCAN", "program": "our DFT code", "energy_above_hull_meV_per_atom": 50, "magnetic_order": "none"}, "run_times": {"this_property": ["Our DFT code, r²SCAN single point with Bader charges (5 atoms, 720 k-points): 15 s on 4 vCPUs (AMD EPYC)."]}}